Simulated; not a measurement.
{"formula": "VOF", "space_group": "Pmn2_1", "property": "infrared spectrum", "method": {"name": "r²SCAN+U (U = 1 eV on V), from the harmonic vibrations at Γ and the Born charges, with those charges from Berry phases, and with the electronic permittivity in HSE06", "program": "dft", "known_error": "In our tests of r²SCAN on 200 measured infrared and Raman lines of 41 crystals, half of the frequencies were within 1.6% and nine in ten within 7%, soft ones worst, but no intensity was compared with a measurement; none of those tests was on a magnet."}, "notes": ["In our tests HSE06's electronic permittivity was 5% below the measured one in MnO, and 7 to 25% below PBEsol+U's in four oxides.", "By symmetry, the optical modes are 12A2, seen in Raman spectra alone; and 14A1 + 11B1 + 14B2, seen in both Raman and infrared spectra.", "Only a few kinds of bond are examined in naming a mode's motion, so it may also stretch others.", "The lines are at their harmonic, transverse frequencies, and a negative one is imaginary. Stability away from Γ wasn't calculated. Intensities are areas, averaged over directions and for a mole of the formula as it's written. A relative one has the largest as 100, and is null where symmetry forbids the line. Brackets give the direction of the field that is absorbed. Only the main shares of the kinetic energy are given.", "The remaining notes are on the crystal's structure and ground state.", "In our tests on oxides, the gap in r²SCAN with a U missed measured ones by 0.5 eV on average, and was about as often too wide as too narrow.", "r²SCAN+U can choose the wrong magnetic order, or give one to a crystal that really has none."], "caution": "Some of these results are doubtful; see the notes after them.", "structure": {"cell": {"a": 9.236, "b": 4.639, "c": 4.62}, "sites": [["V", "2a", 0, 0.2274, 0], ["V", "4b", 0.1673, 0.7199, 0.4295], ["O", "2a", 0, 0.926, 0.2683], ["O", "4b", 0.1674, 0.4322, 0.1459], ["F", "2a", 0, 0.5164, 0.6496], ["F", "4b", 0.166, 0.0423, 0.7502]], "relaxed_in": "r²SCAN+U (U = 1 eV on V)", "starting_structure": "a calculated one from the Materials Project"}, "values": {"infrared_active_lines": 39, "strongest_line_cm-1": null, "as_calculated_for_the_unstable_structure": {"strongest_line_cm-1": 424, "its_intensity_km_per_mol": 586, "total_intensity_km_per_mol": 2941, "highest_polar_longitudinal_frequency_cm-1": 792, "lines": [{"frequency_cm-1": -83, "symmetry": "B1 (∥ a)", "relative_intensity": 98, "raman_active": true, "kinetic_energy": "V 38%, F 31%, O 31%", "motion": "stretches V–O"}, {"frequency_cm-1": 109, "symmetry": "A1 (∥ c)", "relative_intensity": 0, "raman_active": true, "kinetic_energy": "F 69%, O 31%"}, {"frequency_cm-1": 121, "symmetry": "A2", "relative_intensity": null, "raman_active": true, "kinetic_energy": "V 57%, O 22%, F 21%"}, {"frequency_cm-1": 156, "symmetry": "A1 (∥ c)", "relative_intensity": 0, "raman_active": true, "kinetic_energy": "V 74%, O 16%"}, {"frequency_cm-1": 158, "symmetry": "B2 (∥ b)", "relative_intensity": 0, "raman_active": true, "kinetic_energy": "V 63%, F 21%, O 16%"}, {"frequency_cm-1": 166, "symmetry": "A2", "relative_intensity": null, "raman_active": true, "kinetic_energy": "V 51%, F 45%"}, {"frequency_cm-1": 182, "symmetry": "B1 (∥ a)", "relative_intensity": 12, "raman_active": true, "kinetic_energy": "V 73%"}, {"frequency_cm-1": 196, "symmetry": "B2 (∥ b)", "relative_intensity": 0, "raman_active": true, "kinetic_energy": "F 69%, O 27%"}, {"frequency_cm-1": 198, "symmetry": "A2", "relative_intensity": null, "raman_active": true, "kinetic_energy": "F 57%, V 36%"}, {"frequency_cm-1": 228, "symmetry": "B1 (∥ a)", "relative_intensity": 3, "raman_active": true, "kinetic_energy": "F 78%, V 17%"}, {"frequency_cm-1": 229, "symmetry": "B2 (∥ b)", "relative_intensity": 0, "raman_active": true, "kinetic_energy": "F 65%, V 20%"}, {"frequency_cm-1": 240, "symmetry": "A1 (∥ c)", "relative_intensity": 1, "raman_active": true, "kinetic_energy": "F 57%, O 26%, V 17%"}, {"frequency_cm-1": 249, "symmetry": "A2", "relative_intensity": null, "raman_active": true, "kinetic_energy": "O 52%, F 25%, V 24%"}, {"frequency_cm-1": 257, "symmetry": "A1 (∥ c)", "relative_intensity": 7, "raman_active": true, "kinetic_energy": "F 53%, O 25%, V 22%"}, {"frequency_cm-1": 262, "symmetry": "B2 (∥ b)", "relative_intensity": 7, "raman_active": true, "kinetic_energy": "F 35%, V 35%, O 30%"}, {"frequency_cm-1": 265, "symmetry": "A2", "relative_intensity": null, "raman_active": true, "kinetic_energy": "V 52%, F 34%"}, {"frequency_cm-1": 278, "symmetry": "B2 (∥ b)", "relative_intensity": 13, "raman_active": true, "kinetic_energy": "F 45%, V 34%, O 21%"}, {"frequency_cm-1": 291, "symmetry": "A1 (∥ c)", "relative_intensity": 1, "raman_active": true, "kinetic_energy": "V 71%, O 18%"}, {"frequency_cm-1": 299, "symmetry": "B1 (∥ a)", "relative_intensity": 0, "raman_active": true, "kinetic_energy": "V 44%, F 38%, O 18%"}, {"frequency_cm-1": 308, "symmetry": "A2", "relative_intensity": null, "raman_active": true, "kinetic_energy": "V 80%"}, {"frequency_cm-1": 316, "symmetry": "A1 (∥ c)", "relative_intensity": 25, "raman_active": true, "kinetic_energy": "O 58%, V 28%"}, {"frequency_cm-1": 319, "symmetry": "B2 (∥ b)", "relative_intensity": 1, "raman_active": true, "kinetic_energy": "V 80%"}, {"frequency_cm-1": 327, "symmetry": "A1 (∥ c)", "relative_intensity": 0, "raman_active": true, "kinetic_energy": "F 46%, V 36%, O 18%"}, {"frequency_cm-1": 333, "symmetry": "B1 (∥ a)", "relative_intensity": 3, "raman_active": true, "kinetic_energy": "O 71%, F 20%"}, {"frequency_cm-1": 342, "symmetry": "A2", "relative_intensity": null, "raman_active": true, "kinetic_energy": "F 44%, O 33%, V 23%"}, {"frequency_cm-1": 346, "symmetry": "B2 (∥ b)", "relative_intensity": 16, "raman_active": true, "kinetic_energy": "V 53%, F 41%"}, {"frequency_cm-1": 352, "symmetry": "A1 (∥ c)", "relative_intensity": 3, "raman_active": true, "kinetic_energy": "F 47%, V 45%"}, {"frequency_cm-1": 366, "symmetry": "B1 (∥ a)", "relative_intensity": 7, "raman_active": true, "kinetic_energy": "F 65%, O 19%, V 17%"}, {"frequency_cm-1": 369, "symmetry": "B2 (∥ b)", "relative_intensity": 0, "raman_active": true, "kinetic_energy": "O 59%, V 34%"}, {"frequency_cm-1": 372, "symmetry": "B1 (∥ a)", "relative_intensity": 0, "raman_active": true, "kinetic_energy": "V 56%, F 37%"}, {"frequency_cm-1": 379, "symmetry": "A2", "relative_intensity": null, "raman_active": true, "kinetic_energy": "F 55%, V 26%, O 18%"}, {"frequency_cm-1": 394, "symmetry": "A1 (∥ c)", "relative_intensity": 2, "raman_active": true, "kinetic_energy": "V 81%, F 18%"}, {"frequency_cm-1": 394, "symmetry": "A2", "relative_intensity": null, "raman_active": true, "kinetic_energy": "F 87%"}, {"frequency_cm-1": 397, "symmetry": "B2 (∥ b)", "relative_intensity": 0, "raman_active": true, "kinetic_energy": "V 41%, O 33%, F 26%"}, {"frequency_cm-1": 407, "symmetry": "A1 (∥ c)", "relative_intensity": 0, "raman_active": true, "kinetic_energy": "F 82%"}, {"frequency_cm-1": 409, "symmetry": "B1 (∥ a)", "relative_intensity": 18, "raman_active": true, "kinetic_energy": "V 53%, F 43%"}, {"frequency_cm-1": 410, "symmetry": "B2 (∥ b)", "relative_intensity": 0, "raman_active": true, "kinetic_energy": "F 84%"}, {"frequency_cm-1": 424, "symmetry": "B1 (∥ a)", "relative_intensity": 100, "raman_active": true, "kinetic_energy": "F 41%, O 36%, V 22%", "motion": "stretches V–O"}, {"frequency_cm-1": 431, "symmetry": "B2 (∥ b)", "relative_intensity": 13, "raman_active": true, "kinetic_energy": "F 65%, V 26%"}, {"frequency_cm-1": 437, "symmetry": "A1 (∥ c)", "relative_intensity": 16, "raman_active": true, "kinetic_energy": "F 62%, V 30%"}, {"frequency_cm-1": 498, "symmetry": "A2", "relative_intensity": null, "raman_active": true, "kinetic_energy": "O 85%", "motion": "stretches V–O"}, {"frequency_cm-1": 516, "symmetry": "B1 (∥ a)", "relative_intensity": 13, "raman_active": true, "kinetic_energy": "O 90%", "motion": "stretches V–O"}, {"frequency_cm-1": 519, "symmetry": "A1 (∥ c)", "relative_intensity": 30, "raman_active": true, "kinetic_energy": "O 92%", "motion": "stretches V–O"}, {"frequency_cm-1": 571, "symmetry": "A2", "relative_intensity": null, "raman_active": true, "kinetic_energy": "O 84%", "motion": "stretches V–O"}, {"frequency_cm-1": 588, "symmetry": "A1 (∥ c)", "relative_intensity": 7, "raman_active": true, "kinetic_energy": "O 88%", "motion": "stretches V–O"}, {"frequency_cm-1": 607, "symmetry": "B2 (∥ b)", "relative_intensity": 48, "raman_active": true, "kinetic_energy": "O 81%, V 17%", "motion": "stretches V–O"}, {"frequency_cm-1": 636, "symmetry": "A2", "relative_intensity": null, "raman_active": true, "kinetic_energy": "O 67%, V 25%", "motion": "stretches V–O"}, {"frequency_cm-1": 638, "symmetry": "B2 (∥ b)", "relative_intensity": 27, "raman_active": true, "kinetic_energy": "O 74%, V 21%", "motion": "stretches V–O"}, {"frequency_cm-1": 675, "symmetry": "A1 (∥ c)", "relative_intensity": 24, "raman_active": true, "kinetic_energy": "O 91%", "motion": "stretches V–O"}, {"frequency_cm-1": 679, "symmetry": "B1 (∥ a)", "relative_intensity": 0, "raman_active": true, "kinetic_energy": "O 90%", "motion": "stretches V–O"}, {"frequency_cm-1": 718, "symmetry": "B2 (∥ b)", "relative_intensity": 3, "raman_active": true, "kinetic_energy": "O 89%", "motion": "stretches V–O"}]}}, "ground_state": {"method": "r²SCAN+U", "program": "dft", "energy_above_hull_meV_per_atom": 8, "magnetic_order": "ferromagnetic"}, "notes_on_the_results": {"notes": ["The second strongest line, at 83i cm⁻¹, is 98% as strong as the strongest, so a small error could make them change places. No line or strength counts as a value, since the structure is unstable.", "The Born charges, as means over directions and each element's atoms, are 3.88 for V, −2.60 for O and −1.29 for F. A line's dipole needn't follow from the mean Born charges, since their principal values run from 1.93 to 6.38 for V, from −4.28 to −0.78 for O and from −2.20 to −0.63 for F.", "An imaginary frequency means that in r²SCAN+U the crystal would distort along that vibration. Moving the atoms along the vibration at 83i cm⁻¹ would lower the space group to Pc.", "The remaining notes are on the crystal's structure and ground state.", "The crystal lies 8 meV per atom above another structure of this formula, one from our own calculations in space group Pmn2_1 too but with its atoms arranged differently."]}, "run_times": {"this_property": ["r²SCAN+U finite-difference Γ-point phonons with their ground state (18 atoms, 180 k-points, spin-polarised): 19 min on 16 vCPUs (Intel Xeon).", "r²SCAN+U single point with Berry-phase polarisation, 31 runs (18 atoms, 256 k-points, spin-polarised): 32 s to 2.0 min each on 16 vCPUs, summing to 39 min.", "HSE06 single point (18 atoms, 48 k-points, spin-polarised): 4.3 min on 16 vCPUs (Intel Xeon).", "HSE06 DFPT permittivity and Born charges with their ground state (18 atoms, 48 k-points, further k-points of its own for the field's response, spin-polarised): 4.1 min on 32 vCPUs (Intel Xeon).", "Together these used 19 vCPU-hours."]}}